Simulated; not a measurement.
{"formula": "LiBiMnCl6", "space_group": "P-31c", "property": "magnetic ground state among collinear orders", "method": {"name": "r²SCAN+U+rVV10 (U = 1.7 eV on Mn)", "program": "dft", "known_error": "On oxides and halides with a U in our tests, it told rightly whether a magnet has a net moment or is an antiferromagnet in 158 of 184, missed measured ordered moments by 0.3 μB on average, and gave an order to 10 of 11 that really have none. Its competing phases and elements may have used any of our builds. Put on one zero, their energies agreed within 0.13 meV per atom in nine of ten, but about one magnetic run in fifty ended in another state."}, "notes": ["The moments are spins alone, and a site's is that within a sphere whose radius is about 0.4 of its atom's shortest bond.", "The values with spin–orbit coupling rest on a further run, with no atom moved and the spins started along c. All the others leave it out.", "In our tests on five chlorides and bromides, the gap in r²SCAN with a U was up to 1.5 eV too narrow.", "With spin–orbit coupling a gap in r²SCAN+U+rVV10 is usually too narrow, so it needn't be nearer the real one than the gap without."], "caution": "Some of these results are doubtful; see the notes after them.", "structure": {"cell": {"a": 6.568, "c": 11.566}, "sites": [["Li", "2b", 0, 0, 0], ["Bi", "2c", "1/3", "2/3", 0.25], ["Mn", "2d", "2/3", "1/3", 0.25], ["Cl", "12i", 0.0212, 0.3463, 0.6232]], "relaxed_in": "r²SCAN+U+rVV10 (U = 1.7 eV on Mn)", "starting_structure": "a calculated one from the Alexandria database"}, "values": {"magnetic_order": "antiferromagnetic", "kind_of_order_is_decided_in_this_method": true, "net_moment_μB_per_formula_unit": 0.0, "site_moments_μB": {"Mn": [4.5, -4.5]}, "with_spin_orbit": {"sizes_of_spin_moments_μB": {"Mn": 4.49}}, "without_it_on_the_same_k_points": {"sizes_of_spin_moments_μB": {"Mn": 4.5}}, "list_of_orders": [{"order": "the ground state's order (spins opposed in none of the Mn–Mn pairs at 6.57 Å and all at 6.92 Å)", "energy_meV_per_magnetic_atom": -0.5}, {"order": "spins opposed in 2/3 of the Mn–Mn pairs at 6.57 Å and 2/3 at 6.92 Å", "energy_meV_per_magnetic_atom": -0.3}, {"order": "spins opposed in none of the Mn–Mn pairs at 6.57 Å and half at 6.92 Å", "energy_meV_per_magnetic_atom": -0.3}, {"order": "spins opposed in 2/3 of the Mn–Mn pairs at 6.57 Å and half at 6.92 Å", "energy_meV_per_magnetic_atom": -0.2}, {"order": "parallel spins", "energy_meV_per_magnetic_atom": 0}]}, "ground_state": {"method": "r²SCAN+U+rVV10", "program": "dft", "energy_above_hull_meV_per_atom": 20}, "notes_on_the_results": {"notes": ["By their coarse meshes of k-points, the list's energies can be several meV off.", "The lowest orders that were compared lie within 1 meV per magnetic atom of each other, so in this method the crystal would order only below about 10 K, if at all, unless other pairs of spins couple more strongly.", "Spins are parallel out to 6.57 Å, and opposed in all of the Mn–Mn pairs at 6.92 Å and in all at 9.54 Å. The spins form alternating (001) layers, 5.8 Å apart. With its spins parallel, the net moment is 5.00 μB per formula unit, which counts the spin outside the spheres too.", "This is the lowest state found from six collinear starts. The list's distances and energies, per Mn, are from rougher runs with fewer k-points, on the structure relaxed from parallel spins. With the full k-points, and relaxed only where that promised a gain, this state lies 0.5 meV per Mn below parallel spins. Relaxing this order promised next to no gain, so its structure is the one to which the parallel start relaxed. The list leaves out further states, from −0.1 up."]}}